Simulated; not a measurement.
{"material": "amorphous Ge₂In₂O₇ on GaN", "family": "amorphous insulators on GaN and silicon carbide", "design": {"channel": "GaN", "host": "In", "guest": "Ge", "share": 0.5, "nitrogen": 0}, "what": "one periodic stack of amorphous Ge₂In₂O₇ and GaN(0001), with two interfaces", "formula": "Ga120In22Ge22H18N120O86", "method": "Quenched from the melt with the learned potential PET-MAD, and partly relaxed in r²SCAN with the channel's inner planes held. The barriers use this stack's line-up, HSE06 edges for the channel, and dielectric-dependent PBE0 edges for the vibrating glass. The channel is two mirrored halves, whose backs are capped with hydrogen and face each other across a gap.", "check_against_measurements": {"summary": "Barriers for holes were compared with 18 photoemission values from three groups, mostly of simple oxides on GaN. A change of insulator within one group's values was 0.63 eV off, against 1.03 eV for predicting no change, but among the metal oxides alone it was hardly better than predicting no change. Barriers for electrons failed the same check (1.6 eV off, no better than no change), and oxynitrides, the interface's own dipole and the other properties are unchecked.", "properties": {"barrier for holes": {"bar": "missed, with an error in a change of 0.63 eV, where 0.5 was allowed and predicting no change gives 1.03", "least_change_taken_as_resolved": "0.65 eV"}}, "failed": {"barrier for electrons": "an error in a change of 1.63 eV, against a bar of 0.50 and 1.60 for predicting no change"}}, "known_limit": "Against 12 measured cases on GaN and SiC, ten of this method's conduction edges were within about 0.8 eV, as often high as low. MgO's was about 3 eV too low, and that of an oxide of Al and Ti 1.5 eV too high. So a change in the barrier for electrons between insulators was no better than predicting none.", "caveats": ["By our own rule, a cell is partly crystallised if its cations' strongest Bragg peak is over half a perfect crystal's. Glassy ones have 0.15 to 0.4 of it, and some lie between.", "The hybrid's gaps of these glasses can miss those of real films by about 2 eV either way. Silica's is 9.9 eV against a measured 8.9 (Afanas'ev and Stesmans, 2000), and MgO's barriers on GaN are 2.3 eV for holes and 0.1 for electrons, against a measured 1.2 and 2.8 (Supardan and colleagues, 2019)."], "quench_ps": 13.8, "partly_crystallised": false, "strongest_bragg_peak_of_the_cations": 0.327, "barriers_ev": {"electrons": -0.447, "holes": 1.259}, "r2scan_gap_at_one_k_point_ev": 1.727, "largest_force_left_ev_angstrom": 0.175, "structure_from_learned_potential": {"lattice_angstrom": [[9.567, 5.524, 0.0], [-9.567, 5.524, 0.0], [0.0, 0.0, 47.506]], "sites_fractional": [["Ga", 0.0035, 0.5014, 0.5895], ["Ga", 0.1724, 0.8305, 0.5934], ["Ga", 0.0057, 0.0008, 0.5929], ["Ga", 0.1728, 0.3329, 0.59], ["Ga", 0.3359, 0.6639, 0.5898], ["Ga", 0.341, 0.1656, 0.5906], ["Ga", 0.5044, 0.4979, 0.5892], ["Ga", 0.6693, 0.8336, 0.5904], ["Ga", 0.5069, 0.998, 0.59], ["Ga", 0.6682, 0.3287, 0.5906], ["Ga", 0.8369, 0.6674, 0.5888], ["Ga", 0.837, 0.1654, 0.5888], ["N", 0.1697, 0.6662, 0.577], ["N", 0.3367, 0.9939, 0.5777], ["N", 0.1717, 0.1649, 0.5779], ["N", 0.3365, 0.4977, 0.5758], ["N", 0.5028, 0.8313, 0.5768], ["N", 0.5054, 0.3322, 0.5764], ["N", 0.6706, 0.6682, 0.577], ["N", 0.8392, 0.9991, 0.577], ["N", 0.6707, 0.1649, 0.576], ["N", 0.8333, 0.4975, 0.5769], ["N", 0.0078, 0.8356, 0.5781], ["N", 0.0047, 0.3338, 0.5775], ["Ga", 0.1673, 0.6675, 0.5361], ["Ga", 0.3332, 0.9983, 0.5365], ["Ga", 0.1671, 0.1659, 0.5366], ["Ga", 0.3335, 0.4997, 0.5355], ["Ga", 0.5004, 0.8332, 0.5359], ["Ga", 0.5007, 0.333, 0.5358], ["Ga", 0.667, 0.6671, 0.5359], ["Ga", 0.8345, 0.9995, 0.5361], ["Ga", 0.6669, 0.1665, 0.5355], ["Ga", 0.8327, 0.4992, 0.5359], ["Ga", 0.0022, 0.8347, 0.5367], ["Ga", 0.0009, 0.3336, 0.536], ["N", 0.0, 0.5, 0.5225], ["N", 0.1667, 0.8333, 0.5225], ["N", 0.0, 0.0, 0.5225], ["N", 0.1667, 0.3333, 0.5225], ["N", 0.3333, 0.6667, 0.5225], ["N", 0.3333, 0.1667, 0.5225], ["N", 0.5, 0.5, 0.5225], ["N", 0.6667, 0.8333, 0.5225], ["N", 0.5, 0.0, 0.5225], ["N", 0.6667, 0.3333, 0.5225], ["N", 0.8333, 0.6667, 0.5225], ["N", 0.8333, 0.1667, 0.5225], ["Ga", 0.0, 0.5, 0.4813], ["Ga", 0.1667, 0.8333, 0.4813], ["Ga", 0.0, 0.0, 0.4813], ["Ga", 0.1667, 0.3333, 0.4813], ["Ga", 0.3333, 0.6667, 0.4813], ["Ga", 0.3333, 0.1667, 0.4813], ["Ga", 0.5, 0.5, 0.4813], ["Ga", 0.6667, 0.8333, 0.4813], ["Ga", 0.5, 0.0, 0.4813], ["Ga", 0.6667, 0.3333, 0.4813], ["Ga", 0.8333, 0.6667, 0.4813], ["Ga", 0.8333, 0.1667, 0.4813], ["N", 0.1667, 0.6667, 0.4678], ["N", 0.3333, 1.0, 0.4678], ["N", 0.1667, 0.1667, 0.4678], ["N", 0.3333, 0.5, 0.4678], ["N", 0.5, 0.8333, 0.4678], ["N", 0.5, 0.3333, 0.4678], ["N", 0.6667, 0.6667, 0.4678], ["N", 0.8333, 1.0, 0.4678], ["N", 0.6667, 0.1667, 0.4678], ["N", 0.8333, 0.5, 0.4678], ["N", 0.0, 0.8333, 0.4678], ["N", 1.0, 0.3333, 0.4678], ["Ga", 0.1667, 0.6667, 0.4266], ["Ga", 0.3333, 1.0, 0.4266], ["Ga", 0.1667, 0.1667, 0.4266], ["Ga", 0.3333, 0.5, 0.4266], ["Ga", 0.5, 0.8333, 0.4266], ["Ga", 0.5, 0.3333, 0.4266], ["Ga", 0.6667, 0.6667, 0.4266], ["Ga", 0.8333, 1.0, 0.4266], ["Ga", 0.6667, 0.1667, 0.4266], ["Ga", 0.8333, 0.5, 0.4266], ["Ga", 0.0, 0.8333, 0.4266], ["Ga", 1.0, 0.3333, 0.4266], ["N", 0.0, 0.5, 0.4131], ["N", 0.1667, 0.8333, 0.4131], ["N", 0.0, 0.0, 0.4131], ["N", 0.1667, 0.3333, 0.4131], ["N", 0.3333, 0.6667, 0.4131], ["N", 0.3333, 0.1667, 0.4131], ["N", 0.5, 0.5, 0.4131], ["N", 0.6667, 0.8333, 0.4131], ["N", 0.5, 0.0, 0.4131], ["N", 0.6667, 0.3333, 0.4131], ["N", 0.8333, 0.6667, 0.4131], ["N", 0.8333, 0.1667, 0.4131], ["Ga", 0.0, 0.5, 0.3719], ["Ga", 0.1667, 0.8333, 0.3719], ["Ga", 0.0, 0.0, 0.3719], ["Ga", 0.1667, 0.3333, 0.3719], ["Ga", 0.3333, 0.6667, 0.3719], ["Ga", 0.3333, 0.1667, 0.3719], ["Ga", 0.5, 0.5, 0.3719], ["Ga", 0.6667, 0.8333, 0.3719], ["Ga", 0.5, 0.0, 0.3719], ["Ga", 0.6667, 0.3333, 0.3719], ["Ga", 0.8333, 0.6667, 0.3719], ["Ga", 0.8333, 0.1667, 0.3719], ["N", 0.1667, 0.6667, 0.3585], ["N", 0.3333, 1.0, 0.3585], ["N", 0.1667, 0.1667, 0.3585], ["N", 0.3333, 0.5, 0.3585], ["N", 0.5, 0.8333, 0.3585], ["N", 0.5, 0.3333, 0.3585], ["N", 0.6667, 0.6667, 0.3585], ["N", 0.8333, 1.0, 0.3585], ["N", 0.6667, 0.1667, 0.3585], ["N", 0.8333, 0.5, 0.3585], ["N", 0.0, 0.8333, 0.3585], ["N", 1.0, 0.3333, 0.3585], ["H", 0.3333, 1.0, 0.337], ["H", 0.1667, 0.1667, 0.337], ["H", 0.3333, 0.5, 0.337], ["H", 0.5, 0.8333, 0.337], ["H", 0.6667, 0.6667, 0.337], ["H", 0.6667, 0.1667, 0.337], ["H", 0.8333, 0.5, 0.337], ["H", 0.0, 0.8333, 0.337], ["H", 1.0, 0.3333, 0.337], ["Ga", 1.0, 0.5012, 0.999], ["Ga", 0.1638, 0.8316, 0.001], ["Ga", 0.9935, 0.9959, 0.0004], ["Ga", 0.1618, 0.3305, 0.998], ["Ga", 0.3277, 0.6606, 0.002], ["Ga", 0.3278, 0.1636, 0.0014], ["Ga", 0.4979, 0.4965, 0.9986], ["Ga", 0.6618, 0.8301, 0.002], ["Ga", 0.4971, 0.0011, 0.0013], ["Ga", 0.6639, 0.3314, 0.9985], ["Ga", 0.8303, 0.6652, 0.9972], ["Ga", 0.8306, 0.1655, 0.9984], ["N", 0.1644, 0.6656, 0.0138], ["N", 0.33, 0.9987, 0.0144], ["N", 0.1598, 0.164, 0.0137], ["N", 0.3314, 0.4967, 0.0132], ["N", 0.4943, 0.83, 0.0141], ["N", 0.4969, 0.3296, 0.0133], ["N", 0.6636, 0.6633, 0.0131], ["N", 0.8291, 0.9979, 0.0134], ["N", 0.6649, 0.1664, 0.0135], ["N", 0.8325, 0.5003, 0.0121], ["N", 0.9947, 0.8291, 0.0136], ["N", 0.9979, 0.3341, 0.0127], ["Ga", 0.1659, 0.6662, 0.0548], ["Ga", 0.333, 1.0, 0.055], ["Ga", 0.1655, 0.1667, 0.0544], ["Ga", 0.3334, 0.4987, 0.0542], ["Ga", 0.4993, 0.833, 0.055], ["Ga", 0.5003, 0.333, 0.0542], ["Ga", 0.6666, 0.6655, 0.0541], ["Ga", 0.8334, 0.0006, 0.0545], ["Ga", 0.6673, 0.1675, 0.0542], ["Ga", 0.8334, 0.5005, 0.0535], ["Ga", 0.9985, 0.8322, 0.0543], ["Ga", 0.0001, 0.3336, 0.0537], ["N", 0.0, 0.5, 0.0681], ["N", 0.1667, 0.8333, 0.0681], ["N", 0.0, 0.0, 0.0681], ["N", 0.1667, 0.3333, 0.0681], ["N", 0.3333, 0.6667, 0.0681], ["N", 0.3333, 0.1667, 0.0681], ["N", 0.5, 0.5, 0.0681], ["N", 0.6667, 0.8333, 0.0681], ["N", 0.5, 0.0, 0.0681], ["N", 0.6667, 0.3333, 0.0681], ["N", 0.8333, 0.6667, 0.0681], ["N", 0.8333, 0.1667, 0.0681], ["Ga", 0.0, 0.5, 0.1093], ["Ga", 0.1667, 0.8333, 0.1093], ["Ga", 0.0, 0.0, 0.1093], ["Ga", 0.1667, 0.3333, 0.1093], ["Ga", 0.3333, 0.6667, 0.1093], ["Ga", 0.3333, 0.1667, 0.1093], ["Ga", 0.5, 0.5, 0.1093], ["Ga", 0.6667, 0.8333, 0.1093], ["Ga", 0.5, 0.0, 0.1093], ["Ga", 0.6667, 0.3333, 0.1093], ["Ga", 0.8333, 0.6667, 0.1093], ["Ga", 0.8333, 0.1667, 0.1093], ["N", 0.1667, 0.6667, 0.1228], ["N", 0.3333, 1.0, 0.1228], ["N", 0.1667, 0.1667, 0.1228], ["N", 0.3333, 0.5, 0.1228], ["N", 0.5, 0.8333, 0.1228], ["N", 0.5, 0.3333, 0.1228], ["N", 0.6667, 0.6667, 0.1228], ["N", 0.8333, 1.0, 0.1228], ["N", 0.6667, 0.1667, 0.1228], ["N", 0.8333, 0.5, 0.1228], ["N", 0.0, 0.8333, 0.1228], ["N", 1.0, 0.3333, 0.1228], ["Ga", 0.1667, 0.6667, 0.164], ["Ga", 0.3333, 1.0, 0.164], ["Ga", 0.1667, 0.1667, 0.164], ["Ga", 0.3333, 0.5, 0.164], ["Ga", 0.5, 0.8333, 0.164], ["Ga", 0.5, 0.3333, 0.164], ["Ga", 0.6667, 0.6667, 0.164], ["Ga", 0.8333, 1.0, 0.164], ["Ga", 0.6667, 0.1667, 0.164], ["Ga", 0.8333, 0.5, 0.164], ["Ga", 0.0, 0.8333, 0.164], ["Ga", 1.0, 0.3333, 0.164], ["N", 0.0, 0.5, 0.1775], ["N", 0.1667, 0.8333, 0.1775], ["N", 0.0, 0.0, 0.1775], ["N", 0.1667, 0.3333, 0.1775], ["N", 0.3333, 0.6667, 0.1775], ["N", 0.3333, 0.1667, 0.1775], ["N", 0.5, 0.5, 0.1775], ["N", 0.6667, 0.8333, 0.1775], ["N", 0.5, 0.0, 0.1775], ["N", 0.6667, 0.3333, 0.1775], ["N", 0.8333, 0.6667, 0.1775], ["N", 0.8333, 0.1667, 0.1775], ["Ga", 0.0, 0.5, 0.2187], ["Ga", 0.1667, 0.8333, 0.2187], ["Ga", 0.0, 0.0, 0.2187], ["Ga", 0.1667, 0.3333, 0.2187], ["Ga", 0.3333, 0.6667, 0.2187], ["Ga", 0.3333, 0.1667, 0.2187], ["Ga", 0.5, 0.5, 0.2187], ["Ga", 0.6667, 0.8333, 0.2187], ["Ga", 0.5, 0.0, 0.2187], ["Ga", 0.6667, 0.3333, 0.2187], ["Ga", 0.8333, 0.6667, 0.2187], ["Ga", 0.8333, 0.1667, 0.2187], ["N", 0.1667, 0.6667, 0.2322], ["N", 0.3333, 1.0, 0.2322], ["N", 0.1667, 0.1667, 0.2322], ["N", 0.3333, 0.5, 0.2322], ["N", 0.5, 0.8333, 0.2322], ["N", 0.5, 0.3333, 0.2322], ["N", 0.6667, 0.6667, 0.2322], ["N", 0.8333, 1.0, 0.2322], ["N", 0.6667, 0.1667, 0.2322], ["N", 0.8333, 0.5, 0.2322], ["N", 0.0, 0.8333, 0.2322], ["N", 1.0, 0.3333, 0.2322], ["H", 0.3333, 1.0, 0.2536], ["H", 0.1667, 0.1667, 0.2536], ["H", 0.3333, 0.5, 0.2536], ["H", 0.5, 0.8333, 0.2536], ["H", 0.6667, 0.6667, 0.2536], ["H", 0.6667, 0.1667, 0.2536], ["H", 0.8333, 0.5, 0.2536], ["H", 0.0, 0.8333, 0.2536], ["H", 1.0, 0.3333, 0.2536], ["O", 0.996, 0.8325, 0.811], ["O", 0.1604, 0.8383, 0.9622], ["O", 0.6346, 0.8237, 0.9626], ["In", 0.8397, 0.3269, 0.6551], ["In", 0.3156, 0.3228, 0.9397], ["Ge", 0.3394, 0.4875, 0.8079], ["Ge", 0.8984, 0.8717, 0.786], ["O", 0.6442, 0.6466, 0.9105], ["O", 0.3733, 0.5191, 0.6764], ["O", 0.3375, 0.902, 0.8666], ["In", 0.7308, 0.8394, 0.7163], ["Ge", 0.1489, 0.979, 0.9493], ["O", 0.3708, 0.0006, 0.6698], ["Ge", 0.154, 0.8822, 0.7916], ["O", 0.0071, 0.0076, 0.632], ["O", 0.3395, 0.6453, 0.6277], ["O", 0.694, 0.4689, 0.7348], ["In", 0.8515, 0.8347, 0.6566], ["Ge", 0.8615, 0.5053, 0.7464], ["O", 0.5435, 0.013, 0.6294], ["O", 0.2948, 0.9, 0.7658], ["O", 0.4566, 0.3212, 0.9103], ["O", 0.898, 0.3844, 0.7311], ["O", 0.5071, 0.8378, 0.9146], ["O", 0.8344, 0.4689, 0.836], ["In", 0.5741, 0.6822, 0.8717], ["O", 0.989, 0.9676, 0.9611], ["O", 0.4076, 0.4795, 0.7747], ["O", 0.17, 0.3446, 0.9601], ["O", 0.2015, 0.9225, 0.7085], ["O", 0.1927, 0.3441, 0.6295], ["O", 0.8076, 0.6641, 0.9586], ["Ge", 0.2981, 0.3769, 0.701], ["O", 0.9792, 0.503, 0.6281], ["Ge", 0.8848, 0.9225, 0.8658], ["Ge", 0.5007, 0.1509, 0.6466], ["O", 0.6112, 0.1152, 0.7778], ["O", 0.2906, 0.1396, 0.9626], ["O", 0.7715, 0.7529, 0.8517], ["In", 0.6959, 0.275, 0.809], ["O", 0.2203, 0.5436, 0.7957], ["O", 0.7821, 0.1727, 0.8955], ["Ge", 0.706, 0.0535, 0.8669], ["In", 0.8099, 0.2899, 0.937], ["O", 0.2292, 0.6631, 0.7409], ["Ge", 0.2126, 0.8384, 0.6718], ["O", 0.5636, 0.8777, 0.8657], ["O", 0.2061, 0.2074, 0.687], ["O", 0.115, 0.4642, 0.9136], ["In", 0.7127, 0.5673, 0.8257], ["In", 0.8268, 0.1105, 0.7721], ["Ge", 0.4905, 0.838, 0.9505], ["O", 0.0105, 0.3395, 0.6759], ["O", 0.0233, 0.7734, 0.6728], ["O", 0.6806, 0.855, 0.6293], ["O", 0.5286, 0.264, 0.677], ["O", 0.3277, 0.6756, 0.9605], ["O", 0.747, 0.6946, 0.7901], ["O", 0.365, 0.1482, 0.6274], ["O", 0.2265, 0.4517, 0.7216], ["In", 0.0159, 0.4935, 0.811], ["In", 0.6584, 0.4849, 0.9329], ["O", 0.1542, 0.0149, 0.9143], ["O", 0.2637, 0.3642, 0.8881], ["Ge", 0.0325, 0.8345, 0.7233], ["O", 0.9751, 0.6549, 0.7252], ["O", 0.8442, 0.5032, 0.6724], ["O", 0.5474, 0.4806, 0.8595], ["In", 0.5728, 0.7105, 0.7781], ["O", 0.6612, 0.2932, 0.6292], ["Ge", 0.4542, 0.0532, 0.7601], ["O", 0.1564, 0.7234, 0.7996], ["In", 0.2323, 0.9967, 0.878], ["In", 0.387, 0.6872, 0.7122], ["Ge", 0.632, 0.0385, 0.7067], ["O", 0.0378, 0.8783, 0.7604], ["O", 0.8337, 0.1567, 0.9607], ["O", 0.3463, 0.6339, 0.8743], ["O", 0.3988, 0.1725, 0.7504], ["O", 0.2372, 0.3431, 0.828], ["O", 0.4923, 0.4925, 0.6275], ["In", 0.7907, 0.8174, 0.9357], ["In", 0.6498, 0.4803, 0.6905], ["O", 0.8485, 0.6778, 0.628], ["In", 0.1543, 0.1325, 0.8229], ["O", 0.3375, 0.1863, 0.8569], ["O", 0.4944, 0.6268, 0.8217], ["O", 0.977, 0.0575, 0.7944], ["O", 0.4946, 0.0443, 0.7234], ["Ge", 0.9629, 0.636, 0.6466], ["O", 0.8496, 0.9366, 0.9004], ["O", 0.8834, 0.2787, 0.7978], ["O", 0.5628, 0.8671, 0.6931], ["O", 0.7749, 0.8986, 0.7641], ["O", 0.7993, 0.4311, 0.9094], ["O", 0.4606, 0.8108, 0.7789], ["O", 0.7685, 0.0651, 0.7282], ["O", 0.7053, 0.6846, 0.6834], ["Ge", 0.2808, 0.7152, 0.7757], ["O", 0.8253, 0.0045, 0.6718], ["O", 0.4431, 0.3744, 0.7153], ["O", 0.8811, 0.5213, 0.7821], ["O", 0.8385, 0.1614, 0.6284], ["O", 0.2236, 0.691, 0.6841], ["O", 0.6788, 0.1772, 0.8477], ["O", 0.228, 0.7422, 0.9126], ["Ge", 0.4069, 0.3395, 0.8759], ["O", 0.4948, 0.4727, 0.9606], ["In", 0.8374, 0.3629, 0.8724], ["Ge", 0.6984, 0.0069, 0.6469], ["Ge", 0.38, 0.803, 0.8881], ["In", 0.5146, 0.3846, 0.7607], ["O", 0.6738, 0.3367, 0.9601], ["Ge", 0.3504, 0.504, 0.6398], ["In", 0.0734, 0.5009, 0.7078], ["O", 0.938, 0.9043, 0.7087], ["O", 0.1549, 0.7831, 0.6322], ["O", 0.5902, 0.3806, 0.8009], ["O", 0.2637, 0.0494, 0.8042], ["O", 0.0612, 0.9933, 0.8572], ["O", 0.6739, 0.1269, 0.6734], ["O", 0.0213, 0.5245, 0.9595], ["Ge", 0.1886, 0.47, 0.8806], ["Ge", 0.1666, 0.6063, 0.9376], ["O", 0.0547, 0.4396, 0.8566], ["In", 0.0378, 0.1781, 0.659], ["In", 0.3614, 0.1383, 0.7047], ["O", 0.4869, 0.9813, 0.9628], ["O", 0.8365, 0.0358, 0.8487], ["O", 0.5488, 0.6811, 0.7337]]}, "structure_after_r2scan": {"lattice_angstrom": [[9.567, 5.524, 0.0], [-9.567, 5.524, 0.0], [0.0, 0.0, 47.506]], "sites_fractional": [["Ga", 0.0016, 0.5032, 0.5895], ["Ga", 0.1699, 0.8316, 0.5933], ["Ga", 0.0037, 0.0024, 0.5933], ["Ga", 0.1706, 0.3342, 0.5902], ["Ga", 0.3341, 0.666, 0.5893], ["Ga", 0.3388, 0.1672, 0.5909], ["Ga", 0.5021, 0.4991, 0.5897], ["Ga", 0.6671, 0.835, 0.5905], ["Ga", 0.5043, 0.9996, 0.5898], ["Ga", 0.6665, 0.3305, 0.5906], ["Ga", 0.8342, 0.6685, 0.5894], ["Ga", 0.8355, 0.1673, 0.5885], ["N", 0.1677, 0.668, 0.5769], ["N", 0.3345, 0.9957, 0.5779], ["N", 0.1698, 0.1663, 0.5782], ["N", 0.3347, 0.4989, 0.576], ["N", 0.5015, 0.8333, 0.5767], ["N", 0.5036, 0.3339, 0.5766], ["N", 0.6682, 0.6693, 0.5773], ["N", 0.8375, 0.0005, 0.5772], ["N", 0.6689, 0.1667, 0.576], ["N", 0.8315, 0.4994, 0.577], ["N", 0.0054, 0.8367, 0.5785], ["N", 0.0033, 0.3358, 0.5775], ["Ga", 0.167, 0.6677, 0.536], ["Ga", 0.3329, 0.9986, 0.5365], ["Ga", 0.1668, 0.1661, 0.5366], ["Ga", 0.3334, 0.4997, 0.5355], ["Ga", 0.5004, 0.8336, 0.5358], ["Ga", 0.5005, 0.3334, 0.5359], ["Ga", 0.6667, 0.6671, 0.536], ["Ga", 0.8344, 0.9997, 0.5361], ["Ga", 0.6666, 0.1668, 0.5354], ["Ga", 0.8324, 0.4995, 0.5359], ["Ga", 0.0018, 0.8349, 0.5368], ["Ga", 0.0009, 0.334, 0.5359], ["N", 0.0, 0.5, 0.5225], ["N", 0.1667, 0.8333, 0.5225], ["N", 0.0, 0.0, 0.5225], ["N", 0.1667, 0.3333, 0.5225], ["N", 0.3333, 0.6667, 0.5225], ["N", 0.3333, 0.1667, 0.5225], ["N", 0.5, 0.5, 0.5225], ["N", 0.6667, 0.8333, 0.5225], ["N", 0.5, 0.0, 0.5225], ["N", 0.6667, 0.3333, 0.5225], ["N", 0.8333, 0.6667, 0.5225], ["N", 0.8333, 0.1667, 0.5225], ["Ga", 0.0, 0.5, 0.4813], ["Ga", 0.1667, 0.8333, 0.4813], ["Ga", 0.0, 0.0, 0.4813], ["Ga", 0.1667, 0.3333, 0.4813], ["Ga", 0.3333, 0.6667, 0.4813], ["Ga", 0.3333, 0.1667, 0.4813], ["Ga", 0.5, 0.5, 0.4813], ["Ga", 0.6667, 0.8333, 0.4813], ["Ga", 0.5, 0.0, 0.4813], ["Ga", 0.6667, 0.3333, 0.4813], ["Ga", 0.8333, 0.6667, 0.4813], ["Ga", 0.8333, 0.1667, 0.4813], ["N", 0.1667, 0.6667, 0.4678], ["N", 0.3333, 1.0, 0.4678], ["N", 0.1667, 0.1667, 0.4678], ["N", 0.3333, 0.5, 0.4678], ["N", 0.5, 0.8333, 0.4678], ["N", 0.5, 0.3333, 0.4678], ["N", 0.6667, 0.6667, 0.4678], ["N", 0.8333, 1.0, 0.4678], ["N", 0.6667, 0.1667, 0.4678], ["N", 0.8333, 0.5, 0.4678], ["N", 0.0, 0.8333, 0.4678], ["N", 1.0, 0.3333, 0.4678], ["Ga", 0.1667, 0.6667, 0.4266], ["Ga", 0.3333, 1.0, 0.4266], ["Ga", 0.1667, 0.1667, 0.4266], ["Ga", 0.3333, 0.5, 0.4266], ["Ga", 0.5, 0.8333, 0.4266], ["Ga", 0.5, 0.3333, 0.4266], ["Ga", 0.6667, 0.6667, 0.4266], ["Ga", 0.8333, 1.0, 0.4266], ["Ga", 0.6667, 0.1667, 0.4266], ["Ga", 0.8333, 0.5, 0.4266], ["Ga", 0.0, 0.8333, 0.4266], ["Ga", 1.0, 0.3333, 0.4266], ["N", 0.0, 0.5, 0.4131], ["N", 0.1667, 0.8333, 0.4131], ["N", 0.0, 0.0, 0.4131], ["N", 0.1667, 0.3333, 0.4131], ["N", 0.3333, 0.6667, 0.4131], ["N", 0.3333, 0.1667, 0.4131], ["N", 0.5, 0.5, 0.4131], ["N", 0.6667, 0.8333, 0.4131], ["N", 0.5, 0.0, 0.4131], ["N", 0.6667, 0.3333, 0.4131], ["N", 0.8333, 0.6667, 0.4131], ["N", 0.8333, 0.1667, 0.4131], ["Ga", 0.0, 0.5, 0.3719], ["Ga", 0.1667, 0.8333, 0.3719], ["Ga", 0.0, 0.0, 0.3719], ["Ga", 0.1667, 0.3333, 0.3719], ["Ga", 0.3333, 0.6667, 0.3719], ["Ga", 0.3333, 0.1667, 0.3719], ["Ga", 0.5, 0.5, 0.3719], ["Ga", 0.6667, 0.8333, 0.3719], ["Ga", 0.5, 0.0, 0.3719], ["Ga", 0.6667, 0.3333, 0.3719], ["Ga", 0.8333, 0.6667, 0.3719], ["Ga", 0.8333, 0.1667, 0.3719], ["N", 0.1667, 0.6667, 0.3585], ["N", 0.3333, 1.0, 0.3585], ["N", 0.1667, 0.1667, 0.3585], ["N", 0.3333, 0.5, 0.3585], ["N", 0.5, 0.8333, 0.3585], ["N", 0.5, 0.3333, 0.3585], ["N", 0.6667, 0.6667, 0.3585], ["N", 0.8333, 1.0, 0.3585], ["N", 0.6667, 0.1667, 0.3585], ["N", 0.8333, 0.5, 0.3585], ["N", 0.0, 0.8333, 0.3585], ["N", 1.0, 0.3333, 0.3585], ["H", 0.3333, 1.0, 0.337], ["H", 0.1667, 0.1667, 0.337], ["H", 0.3333, 0.5, 0.337], ["H", 0.5, 0.8333, 0.337], ["H", 0.6667, 0.6667, 0.337], ["H", 0.6667, 0.1667, 0.337], ["H", 0.8333, 0.5, 0.337], ["H", 0.0, 0.8333, 0.337], ["H", 1.0, 0.3333, 0.337], ["Ga", 0.0007, 0.5034, 0.9994], ["Ga", 0.1647, 0.8339, 0.0014], ["Ga", 0.9961, 0.9984, 0.0009], ["Ga", 0.1623, 0.3328, 0.9985], ["Ga", 0.328, 0.6621, 0.002], ["Ga", 0.33, 0.1661, 0.0009], ["Ga", 0.4989, 0.4985, 0.9996], ["Ga", 0.663, 0.8314, 0.0021], ["Ga", 0.4985, 0.0015, 0.0002], ["Ga", 0.6652, 0.3325, 0.999], ["Ga", 0.8321, 0.6672, 0.9987], ["Ga", 0.832, 0.1682, 0.998], ["N", 0.1655, 0.6679, 0.0139], ["N", 0.3326, 0.0011, 0.0138], ["N", 0.1625, 0.1664, 0.0135], ["N", 0.3319, 0.4985, 0.0134], ["N", 0.4952, 0.8312, 0.0138], ["N", 0.498, 0.3309, 0.0134], ["N", 0.6646, 0.6653, 0.0136], ["N", 0.8306, 0.0002, 0.0131], ["N", 0.6651, 0.1663, 0.0132], ["N", 0.8333, 0.5013, 0.0127], ["N", 0.9969, 0.8322, 0.0141], ["N", 0.9985, 0.3359, 0.0129], ["Ga", 0.1659, 0.6665, 0.055], ["Ga", 0.3337, 0.0006, 0.0547], ["Ga", 0.1661, 0.1671, 0.0545], ["Ga", 0.3332, 0.4991, 0.0544], ["Ga", 0.4993, 0.8333, 0.055], ["Ga", 0.5002, 0.333, 0.0544], ["Ga", 0.6666, 0.6659, 0.0545], ["Ga", 0.8335, 0.001, 0.0544], ["Ga", 0.667, 0.1672, 0.0541], ["Ga", 0.8334, 0.5004, 0.0539], ["Ga", 0.9989, 0.8327, 0.0547], ["Ga", 0.9999, 0.3337, 0.0539], ["N", 0.0, 0.5, 0.0681], ["N", 0.1667, 0.8333, 0.0681], ["N", 0.0, 0.0, 0.0681], ["N", 0.1667, 0.3333, 0.0681], ["N", 0.3333, 0.6667, 0.0681], ["N", 0.3333, 0.1667, 0.0681], ["N", 0.5, 0.5, 0.0681], ["N", 0.6667, 0.8333, 0.0681], ["N", 0.5, 0.0, 0.0681], ["N", 0.6667, 0.3333, 0.0681], ["N", 0.8333, 0.6667, 0.0681], ["N", 0.8333, 0.1667, 0.0681], ["Ga", 0.0, 0.5, 0.1093], ["Ga", 0.1667, 0.8333, 0.1093], ["Ga", 0.0, 0.0, 0.1093], ["Ga", 0.1667, 0.3333, 0.1093], ["Ga", 0.3333, 0.6667, 0.1093], ["Ga", 0.3333, 0.1667, 0.1093], ["Ga", 0.5, 0.5, 0.1093], ["Ga", 0.6667, 0.8333, 0.1093], ["Ga", 0.5, 0.0, 0.1093], ["Ga", 0.6667, 0.3333, 0.1093], ["Ga", 0.8333, 0.6667, 0.1093], ["Ga", 0.8333, 0.1667, 0.1093], ["N", 0.1667, 0.6667, 0.1228], ["N", 0.3333, 1.0, 0.1228], ["N", 0.1667, 0.1667, 0.1228], ["N", 0.3333, 0.5, 0.1228], ["N", 0.5, 0.8333, 0.1228], ["N", 0.5, 0.3333, 0.1228], ["N", 0.6667, 0.6667, 0.1228], ["N", 0.8333, 1.0, 0.1228], ["N", 0.6667, 0.1667, 0.1228], ["N", 0.8333, 0.5, 0.1228], ["N", 0.0, 0.8333, 0.1228], ["N", 1.0, 0.3333, 0.1228], ["Ga", 0.1667, 0.6667, 0.164], ["Ga", 0.3333, 1.0, 0.164], ["Ga", 0.1667, 0.1667, 0.164], ["Ga", 0.3333, 0.5, 0.164], ["Ga", 0.5, 0.8333, 0.164], ["Ga", 0.5, 0.3333, 0.164], ["Ga", 0.6667, 0.6667, 0.164], ["Ga", 0.8333, 1.0, 0.164], ["Ga", 0.6667, 0.1667, 0.164], ["Ga", 0.8333, 0.5, 0.164], ["Ga", 0.0, 0.8333, 0.164], ["Ga", 1.0, 0.3333, 0.164], ["N", 0.0, 0.5, 0.1775], ["N", 0.1667, 0.8333, 0.1775], ["N", 0.0, 0.0, 0.1775], ["N", 0.1667, 0.3333, 0.1775], ["N", 0.3333, 0.6667, 0.1775], ["N", 0.3333, 0.1667, 0.1775], ["N", 0.5, 0.5, 0.1775], ["N", 0.6667, 0.8333, 0.1775], ["N", 0.5, 0.0, 0.1775], ["N", 0.6667, 0.3333, 0.1775], ["N", 0.8333, 0.6667, 0.1775], ["N", 0.8333, 0.1667, 0.1775], ["Ga", 0.0, 0.5, 0.2187], ["Ga", 0.1667, 0.8333, 0.2187], ["Ga", 0.0, 0.0, 0.2187], ["Ga", 0.1667, 0.3333, 0.2187], ["Ga", 0.3333, 0.6667, 0.2187], ["Ga", 0.3333, 0.1667, 0.2187], ["Ga", 0.5, 0.5, 0.2187], ["Ga", 0.6667, 0.8333, 0.2187], ["Ga", 0.5, 0.0, 0.2187], ["Ga", 0.6667, 0.3333, 0.2187], ["Ga", 0.8333, 0.6667, 0.2187], ["Ga", 0.8333, 0.1667, 0.2187], ["N", 0.1667, 0.6667, 0.2322], ["N", 0.3333, 1.0, 0.2322], ["N", 0.1667, 0.1667, 0.2322], ["N", 0.3333, 0.5, 0.2322], ["N", 0.5, 0.8333, 0.2322], ["N", 0.5, 0.3333, 0.2322], ["N", 0.6667, 0.6667, 0.2322], ["N", 0.8333, 1.0, 0.2322], ["N", 0.6667, 0.1667, 0.2322], ["N", 0.8333, 0.5, 0.2322], ["N", 0.0, 0.8333, 0.2322], ["N", 1.0, 0.3333, 0.2322], ["H", 0.3333, 1.0, 0.2536], ["H", 0.1667, 0.1667, 0.2536], ["H", 0.3333, 0.5, 0.2536], ["H", 0.5, 0.8333, 0.2536], ["H", 0.6667, 0.6667, 0.2536], ["H", 0.6667, 0.1667, 0.2536], ["H", 0.8333, 0.5, 0.2536], ["H", 0.0, 0.8333, 0.2536], ["H", 1.0, 0.3333, 0.2536], ["O", 0.0001, 0.886, 0.8113], ["O", 0.1626, 0.8427, 0.9626], ["O", 0.6397, 0.8259, 0.9624], ["In", 0.8345, 0.3334, 0.6547], ["In", 0.3154, 0.3348, 0.9399], ["Ge", 0.3059, 0.4819, 0.8032], ["Ge", 0.8978, 0.912, 0.7848], ["O", 0.6638, 0.6585, 0.9143], ["O", 0.3625, 0.5297, 0.6762], ["O", 0.352, 0.9441, 0.8708], ["In", 0.7121, 0.8185, 0.7183], ["Ge", 0.1548, 0.9837, 0.9486], ["O", 0.3664, 0.0096, 0.6705], ["Ge", 0.1532, 0.9172, 0.7923], ["O", 0.0024, 0.0131, 0.6325], ["O", 0.3334, 0.6503, 0.6274], ["O", 0.6866, 0.4885, 0.7358], ["In", 0.8461, 0.8413, 0.6575], ["Ge", 0.8557, 0.533, 0.7484], ["O", 0.5384, 0.0167, 0.6293], ["O", 0.2868, 0.9263, 0.7661], ["O", 0.4512, 0.3417, 0.9089], ["O", 0.9005, 0.4129, 0.7357], ["O", 0.4934, 0.808, 0.9137], ["O", 0.8109, 0.4915, 0.8366], ["In", 0.6031, 0.7326, 0.8813], ["O", 0.9962, 0.9762, 0.9613], ["O", 0.3046, 0.3822, 0.7747], ["O", 0.1667, 0.3474, 0.9605], ["O", 0.1935, 0.9406, 0.7083], ["O", 0.1867, 0.3485, 0.6299], ["O", 0.8163, 0.6717, 0.9604], ["Ge", 0.2875, 0.3904, 0.7009], ["O", 0.9745, 0.5088, 0.6281], ["Ge", 0.8857, 0.9513, 0.8646], ["Ge", 0.4978, 0.1556, 0.6471], ["O", 0.6074, 0.1381, 0.7785], ["O", 0.2946, 0.146, 0.9614], ["O", 0.769, 0.7802, 0.8517], ["In", 0.6812, 0.2996, 0.8094], ["O", 0.2096, 0.5706, 0.7961], ["O", 0.7788, 0.1952, 0.8951], ["Ge", 0.7015, 0.0788, 0.8663], ["In", 0.8232, 0.3083, 0.9369], ["O", 0.2205, 0.6825, 0.743], ["Ge", 0.2058, 0.8508, 0.6727], ["O", 0.5627, 0.9017, 0.8671], ["O", 0.1961, 0.2181, 0.6882], ["O", 0.1067, 0.4843, 0.9121], ["In", 0.687, 0.5925, 0.825], ["In", 0.8332, 0.1587, 0.7697], ["Ge", 0.4923, 0.8322, 0.9497], ["O", 0.001, 0.3452, 0.6768], ["O", 0.0171, 0.7859, 0.6725], ["O", 0.6759, 0.8599, 0.6295], ["O", 0.5294, 0.2722, 0.6776], ["O", 0.3261, 0.676, 0.9605], ["O", 0.7495, 0.7397, 0.7915], ["O", 0.3636, 0.1567, 0.628], ["O", 0.2176, 0.4695, 0.7213], ["In", 0.003, 0.524, 0.8124], ["In", 0.6628, 0.4925, 0.9355], ["O", 0.1374, 0.9999, 0.9134], ["O", 0.2577, 0.3932, 0.8887], ["Ge", 0.0274, 0.856, 0.7241], ["O", 0.9668, 0.6769, 0.7259], ["O", 0.8517, 0.5135, 0.6739], ["O", 0.5373, 0.5305, 0.8609], ["In", 0.5772, 0.7591, 0.7798], ["O", 0.6577, 0.2986, 0.6296], ["Ge", 0.4529, 0.0731, 0.7598], ["O", 0.1522, 0.7574, 0.802], ["In", 0.2424, 0.0407, 0.8768], ["In", 0.3747, 0.6975, 0.7157], ["Ge", 0.6355, 0.0542, 0.7081], ["O", 0.035, 0.909, 0.7603], ["O", 0.8354, 0.1663, 0.9603], ["O", 0.3294, 0.6578, 0.8701], ["O", 0.4042, 0.1948, 0.749], ["O", 0.212, 0.3712, 0.8307], ["O", 0.487, 0.4972, 0.628], ["In", 0.8111, 0.8322, 0.9372], ["In", 0.6494, 0.4845, 0.6909], ["O", 0.843, 0.6812, 0.6286], ["In", 0.1509, 0.167, 0.8212], ["O", 0.3431, 0.2287, 0.8555], ["O", 0.4799, 0.6077, 0.8104], ["O", 0.9714, 0.0969, 0.792], ["O", 0.4897, 0.0505, 0.7236], ["Ge", 0.964, 0.6461, 0.6466], ["O", 0.8208, 0.933, 0.8989], ["O", 0.8738, 0.3133, 0.7982], ["O", 0.566, 0.8728, 0.7007], ["O", 0.7691, 0.9305, 0.7612], ["O", 0.8033, 0.4512, 0.911], ["O", 0.4514, 0.8423, 0.7803], ["O", 0.7854, 0.1263, 0.7272], ["O", 0.696, 0.6857, 0.6839], ["Ge", 0.2705, 0.7419, 0.7774], ["O", 0.8173, 0.0113, 0.6716], ["O", 0.4353, 0.3899, 0.7142], ["O", 0.8824, 0.5678, 0.7834], ["O", 0.836, 0.1686, 0.6282], ["O", 0.2156, 0.7045, 0.686], ["O", 0.6689, 0.1993, 0.8477], ["O", 0.2336, 0.7637, 0.9142], ["Ge", 0.4027, 0.3785, 0.8757], ["O", 0.4947, 0.4768, 0.9615], ["In", 0.8247, 0.3868, 0.8724], ["Ge", 0.6951, 0.0146, 0.6462], ["Ge", 0.3748, 0.8192, 0.8878], ["In", 0.4918, 0.4099, 0.7598], ["O", 0.6755, 0.3388, 0.9607], ["Ge", 0.3446, 0.5097, 0.6397], ["In", 0.0579, 0.5115, 0.7074], ["O", 0.9219, 0.9115, 0.7087], ["O", 0.1502, 0.7882, 0.6328], ["O", 0.5831, 0.4108, 0.7988], ["O", 0.2666, 0.0826, 0.8054], ["O", 0.0652, 0.0372, 0.8583], ["O", 0.6629, 0.1265, 0.6731], ["O", 0.0217, 0.5298, 0.96], ["Ge", 0.1796, 0.4941, 0.8782], ["Ge", 0.1655, 0.6206, 0.9376], ["O", 0.0381, 0.467, 0.8563], ["In", 0.0299, 0.1842, 0.6593], ["In", 0.3583, 0.1537, 0.7049], ["O", 0.4896, 0.9772, 0.9615], ["O", 0.834, 0.0634, 0.8483], ["O", 0.5275, 0.6682, 0.7391]]}, "definitions": "The barrier for holes is the channel's valence edge less the insulator's, and that for electrons is the insulator's conduction edge less the channel's. By our own rule, the glass's valence edge passes over one filled level for every 20 anions, which in oxides usually puts it 0.2 to 0.7 eV under the highest, and with nitrogen can put it further. Its conduction edge passes over up to as many empty levels that are spread over fewer than ten atoms.", "run_times": ["r²SCAN and HSE06 on the channel's crystal (4 atoms): 11 s on 16 vCPUs (Intel Xeon).", "melt, quench and vibrations of the glass with PET-MAD, 6 runs (110 atoms): 1,617 to 2,341 s each on 4 vCPUs (AMD EPYC).", "r²SCAN relaxation of the glass in the DFT code, 6 runs (110 atoms): 145 to 661 s each on 16 vCPUs (AMD EPYC).", "levels of the glass in the DFT code, once with HSE06 and twice with dielectric-dependent PBE0, 6 runs (110 atoms): 272 to 592 s each on 16 vCPUs (AMD EPYC, Intel Xeon).", "melt and quench of the insulator on the channel with PET-MAD, 10 runs (298 atoms): 800 to 2,537 s each on 16 vCPUs (AMD EPYC, Intel Xeon).", "r²SCAN relaxation of the stack in the DFT code, 10 runs (388 atoms): 312 to 782 s each on 16 vCPUs (AMD EPYC, Intel Xeon)."]}